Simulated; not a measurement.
{"formula": "ScNi3Ge2", "space_group": "P6/mmm", "property": "magnetic ground state among collinear orders", "method": {"name": "r²SCAN", "program": "dft", "known_error": "On metals of V to Ni other than oxides and halides in our tests, it told rightly whether a magnet has a net moment or is an antiferromagnet in 82 of 96, made strong magnets' net moments 14% too large on average, and gave moments to 13 of 22 that have no magnetic order. Its competing phases and elements may have used any of our builds. Put on one zero, their energies agreed within 0.13 meV per atom in nine of ten, but about one magnetic run in fifty ended in another state."}, "notes": ["The moments are spins alone, and a site's is that within a sphere whose radius is about 0.4 of its atom's shortest bond.", "The polarisation is averaged over about 0.1 eV.", "Moments that are too large can reverse the polarisation's sign, as they do in iron.", "In our tests r²SCAN made most magnetic metals' net moments too large, a few by over half. A weak moment can be several times too large, and even a large one may not be real."], "caution": "Some of these results are doubtful; see the notes after them.", "values": {"magnetic_order": "ferromagnetic", "kind_of_order_is_decided_in_this_method": true, "net_moment_μB_per_formula_unit": 0.91, "magnetisation_T": 0.13, "site_moments_μB": {"Sc": 0.08, "Ni": 0.28}, "spin_polarisation_at_fermi_level_percent": 10, "list_of_orders": [{"order": "parallel spins", "energy_meV_per_magnetic_atom": 0}, {"order": "no moments", "energy_meV_per_magnetic_atom": 6.9}]}, "structure": {"cell": {"a": 5.083, "c": 3.718}, "sites": [["Sc", "1a", 0, 0, 0], ["Ni", "3g", 0.5, 0, 0.5], ["Ge", "2c", "1/3", "2/3", 0]], "relaxed_in": "r²SCAN", "starting_structure": "a guess, made by putting other elements into a known structure and scaling its cell"}, "ground_state": {"method": "r²SCAN", "program": "dft", "energy_above_hull_meV_per_atom": 99}, "notes_on_the_results": {"notes": ["By their coarse meshes of k-points, the list's energies can be several meV off.", "Another structure of this formula, one from Alexandria in space group C2/m, lies 91 meV per atom below the crystal.", "DFT often gives a metal weak moments that the real one lacks, so this one's may not be real.", "This is the lowest state found from seven collinear starts. The list's distances and energies, per Ni, are from rougher runs with fewer k-points, on the structure relaxed from parallel spins. With the two compared states relaxed and with the full k-points, the best other state lies 7.0 meV per Ni higher."]}}